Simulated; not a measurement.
{"formula": "CsClF6", "space_group": "R-3m", "property": "band gap", "method": {"name": "HSE06, without phonons or spin–orbit coupling, but for the values that name the coupling", "program": "dft"}, "notes": ["HSE06's band edges were sought on its k-mesh, at points where the ground state's bands lie at or near their edges, and where its own levels pointed to a narrower gap. So a place that symmetry doesn't fix is usually taken from those bands, and is only rough.", "Coordinates of k are in the reciprocal axes of the conventional cell."], "structure": {"cell": {"a": 5.722, "c": 15.165}, "sites": [["Cs", "3a", 0, 0, 0], ["Cl", "3b", 0, 0, 0.5], ["F", "18h", 0.1483, 0.8517, 0.4319]], "relaxed_in": "r²SCAN", "starting_structure": "a calculated one from the Alexandria database"}, "values": {"band_gap_eV": 4.39, "gap_type": "indirect", "valence_top_at": "near k = (0.33, 0.38, 0.24)", "conduction_bottom_at": "zone-boundary point k = (0, 0, 1.5)", "least_direct_gap_eV": 4.54, "least_direct_gap_at": "zone-boundary point k = (0.5, 0, 0.5)", "band_gap_with_spin_orbit_eV": 4.38}, "ground_state": {"method": "r²SCAN", "program": "dft", "energy_above_hull_meV_per_atom": 0, "band_gap_eV": 3.5, "magnetic_order": "none"}, "notes_on_the_results": {"notes": ["The gap with spin–orbit coupling is HSE06's, less the 0.01 eV that the coupling takes from the gap in r²SCAN on this structure."], "on_the_method": {"known_error": "In our tests on ten ionic halides to which it gave 4 to 6 eV, HSE06 was 1.1 to 2.6 eV narrower than the measured band gap."}}, "run_times": {"this_property": ["HSE06 single point with band energies (8 atoms, 50 k-points, bands at 4 k-points): 15 s on 16 vCPUs (Intel Xeon).", "r²SCAN+SOC single point with band energies (8 atoms, 4×4×4 k-mesh, with a search for the band edges over many further k-points): 7 s on 16 vCPUs (Intel Xeon).", "Together these used 5.9 vCPU-minutes.", "Of these, the runs added for a study of the band edges with spin–orbit coupling (methods run: r²SCAN+SOC) used 1.9 vCPU-minutes.", "A calculation may also rest on runs that weren't added for it."]}}